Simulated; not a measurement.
{"formula": "Y7AuS5", "space_group": "Cmcm", "property": "orbital make-up of the electronic states", "method": {"name": "r²SCAN, with Löwdin's projections of the states", "program": "our DFT code", "known_error": "In our tests on 61 crystals, our DFT code and VASP agreed within 0.05 eV on a centre and 1 point on a share nine times in ten, but another choice of orbitals often changes a share by 10 to 60% of itself, and typically moves a centre by 0.1 eV, or by 0.3 for an early metal's d and 0.7 for a metal's p."}, "notes": ["Our DFT code projects the states on free atoms' orbitals, made orthogonal by Löwdin's method, and our own script averages over energy, so counts and shares are approximate.", "A shell's centre is the mean energy of the middle 80% of its filled states, over all its element's atoms, and its marks are the means around their 10% and 90% points. Its count includes its share of the bonds, so a formally empty shell has one too.", "Energies are from the Fermi level, and states are counted down to −12 eV, or −17 for Y 4d and S 3p. A shell may have gaps between its marks, so its centre is a mean and needn't be a level. Weight in a distant band can pull a mark far out, and the centre too.", "Densities of states are of both spins, and are converged to about 5%, except beside narrow peaks and in dips. Those at the Fermi level are averaged over about 0.1 eV, so beside a steep edge they take in its tail.", "The rest of the states lies in shells that aren't named, such as most elements' outer s, or in no orbital, as between the atoms. Most metals' empty p shells aren't projected on, so their neighbours' counts and shares take in part of that weight.", "The d shell of Y is wide enough to take in part of the neighbours' states, so its weight in the filled states and at the Fermi level can be too high.", "These states are calculated without spin–orbit coupling, which would split Au 5d."], "values": {"filled_shells": {"Y 4d": {"electrons_per_atom": 2.1, "centre_eV": null, "lower_mark_eV": null, "upper_mark_eV": -0.3}, "Au 5d": {"electrons_per_atom": 9.5, "centre_eV": -4.98, "lower_mark_eV": -5.4, "upper_mark_eV": -4.7}, "S 3p": {"electrons_per_atom": 4.6, "centre_eV": -5.46, "lower_mark_eV": -6.5, "upper_mark_eV": -4.6}}, "states_at_the_fermi_level_per_eV_per_atom": 0.5, "mean_states_per_eV_per_atom_in_ranges_from_the_fermi_level": {"−1.5 to 0 eV": 0.47, "−0.3 to 0 eV": 0.46, "0 to 0.3 eV": 0.57, "0 to 1.5 eV": 0.58}, "shares_at_the_fermi_level_percent": {"Y 4d": 80, "S 3p": 6, "Au 5d": 2, "the rest": 12}, "states_at_the_fermi_level_per_eV_per_atom_of_its_element": {"Y 4d": 0.74, "Au 5d": 0.1, "S 3p": 0.074}}, "structure": {"cell": {"a": 3.898, "b": 12.886, "c": 23.543}, "sites": [["Y", "4c", 0, 0.4698, 0.25], ["Y", "8f", 0, 0.0904, 0.6096], ["Y", "8f", 0, 0.1861, 0.176], ["Y", "8f", 0, 0.3629, 0.5364], ["Au", "4c", 0, 0.7973, 0.25], ["S", "4a", 0, 0, 0], ["S", "8f", 0, 0.2748, 0.0704], ["S", "8f", 0, 0.4526, 0.6406]], "relaxed_in": "r²SCAN", "starting_structure": "a calculated one from the Alexandria database"}, "ground_state": {"method": "r²SCAN", "program": "our DFT code", "energy_above_hull_meV_per_atom": 2, "magnetic_order": "none"}, "notes_on_the_results": {"notes": ["Part of Y 4d lies far down, among the s bands, which pull its lower mark down to −9.6 eV, and can pull its centre too, which comes out at −3.23 eV, so neither is given as a value.", "Within 1.5 eV of the Fermi level the density of states, per eV and atom and averaged over about 0.1 eV, is highest (0.74) at the upper end of that range. Within 1.5 eV of the Fermi level it is lowest (0.30) at the lower end of that range."]}, "run_times": {"this_property": ["Our DFT code, r²SCAN single point with density of states (26 atoms, 300 k-points, 972-point k-mesh for the density of states): 2.3 min on 16 vCPUs (AMD EPYC)."]}}